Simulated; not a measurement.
{"formula": "MnNiGa", "space_group": "P6_3/mmc", "property": "magnetic moments under pressure", "method": {"name": "r²SCAN, from cells of slightly less and more volume with the shape and atoms relaxed, at 0 K", "program": "dft", "known_error": "In our tests of r²SCAN on three strongly magnetic metals, the net moment's fall with pressure was within 12% of the measured one in two of them, but three times too small in YFe₂, and in 29 crystals whose d ln m/d ln V was 1 or more, another meta-GGA found no magnetic order in half, and typically differed by a factor of two in the rest."}, "notes": ["r²SCAN can give V, Cr or Mn moments that are too large, or that the real metal lacks, and may then make it far too soft. In one test, on ten metals in which a third or more of the atoms were of those elements and had at least 1 μB, three bulk moduli were 24 to 43% below the measured ones, and the rest within 18%.", "The remaining notes are on the crystal's structure and ground state.", "r²SCAN can give a metal moments that are too large, or that the real one lacks, and can choose the wrong order.", "r²SCAN's large moments on Mn made several metals' volumes over 5% too large in our tests."], "structure": {"cell": {"a": 4.106, "c": 5.329}, "sites": [["Mn", "2a", 0, 0, 0], ["Ni", "2c", "1/3", "2/3", 0.25], ["Ga", "2d", "1/3", "2/3", 0.75]], "relaxed_in": "r²SCAN", "starting_structure": "a calculated one from the Materials Project"}, "values": {"log_moment_slope_with_log_volume": 0.38, "hydrostatic_bulk_modulus_GPa": 139}, "measured": ["Measured: bulk modulus 93.7 GPa (hexagonal, low-pressure, 300 K, synchrotron powder XRD in diamond anvil cell)."], "ground_state": {"method": "r²SCAN", "program": "dft", "energy_above_hull_meV_per_atom": 0, "magnetic_order": "ferromagnetic"}, "notes_on_the_results": {"notes": ["With 2% less and more volume (steps of 0.02 in ln V), and the shape and atoms relaxed, in the same magnetic order, the pressure changes by +2.91 and −2.65 GPa, which is a bulk modulus of 139 GPa. Each 1% of volume changes a by 0.28% and c by 0.43%.", "The integral of the spin density's size, which is 1.52 μB per atom, changes by −0.76% when squeezed and by +0.74% when stretched, so d ln m/d ln V is 0.38. The net moment changes by −0.023 and +0.021 μB per formula unit."]}, "run_times": {"this_property": ["r²SCAN relaxation in a fixed cell, 5 runs (6 atoms, 1,440 k-points, spin-polarised, 1 step): 9 to 11 s each on 16 vCPUs (AMD EPYC), summing to 49 s."]}}